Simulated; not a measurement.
{"material": "amorphous Hf₅₁Zr₄₉ oxynitride with 5% N", "family": "amorphous high-κ oxides", "design": {"base": "Hf", "second": "Zr", "second_percent": 49, "third": null, "third_percent": 0, "fourth": null, "fourth_percent": 0, "nitrogen": 5}, "nominal_atomic_percent": {"Hf": 17.28, "N": 3.31, "O": 62.81, "Zr": 16.6}, "method": "One cell of this glass, which learned potentials quenched from the melt and DFT then relaxed. One cell's values scatter about the glass's. Springs kept the hot anions from pairing. So fast a quench leaves more disorder than a real glass has, and the composition may really crystallise or unmix. VASP then calculated the cells in r²SCAN+rVV10 at one k-point, without spin. A cell counts as relaxed if no force is over 0.15 eV/Å. A learned potential proposes how the ions follow a strain or a field, and directions in which it slides are pinned. That can leave one cell's modulus a fifth too high. The moduli are Voigt's averages, an upper bound. Neighbours are counted within 1.32 times the cation's usual distance to its three nearest anions, and their means are over the cations. The mean bond length averages each kind of bond's median. The formation energy is from the elements' crystals and molecules, whose runs had their own cutoff and k-meshes, with no correction. The electrons' responses are plain r²SCAN's. The spectrum is of independent electrons on a finer mesh, with the empty bands raised by HSE06's shift. Tauc's line is fitted where α is 30,000 to 200,000 per cm, and no gap is given where it ends well below the cells' lowest transitions. The index is at 633 nm, from ε∞ in a finite field, with that spectrum's dispersion.", "check_against_measurements": {"summary": "Against measurements on dense films and bulk glasses of oxides and oxynitrides, this method's mean error, and its root-mean-square error in a change, were: density 1% low and 5% (45 cases); Young's modulus 18% low and 21% (29 cases); index 1% high and 3% (34 cases); dielectric constant κ 3% low and 37% (76 cases); Tauc gap 13% low and 23% (31 cases, and 1 with no value). Over amorphous materials of all sorts, they were 1% high and 2% for 50 bond lengths, and 1% high and 13% for 53 coordination numbers. No formation energy or thermal conductivity was compared.", "properties": {"density": {"bar": "met", "least_change_taken_as_resolved": "12%"}, "Young's modulus": {"bar": "missed, with an error in a change of 21% (23% among films), against a bar of 11% and 64% for predicting no change", "least_change_taken_as_resolved": "26%"}, "refractive index": {"bar": "missed, with an error in a change of 4.1% among films, against a bar of 3.5% and 19% for predicting no change", "least_change_taken_as_resolved": "7%"}, "dielectric constant κ": {"bar": "missed, with an error in a change of 37% (45% among films), against a bar of 15% and 90% for predicting no change", "least_change_taken_as_resolved": "57%"}, "Tauc gap": {"bar": "missed, with an error in a change of 23%, against a bar of 9% and 39% for predicting no change", "least_change_taken_as_resolved": "26%"}, "mean bond length": {"bar": "missed, with an error in a change of 2.7% among films, against a bar of 2% and 22% for predicting no change", "least_change_taken_as_resolved": "4%"}, "mean coordination number": {"bar": "missed, with an error in a change of 13% (15% among films), against a bar of 10% and 69% for predicting no change", "least_change_taken_as_resolved": "17%"}}}, "known_limit": "In the comparison with measurements, five of nine films with much La or Zr had a calculated κ of 1.6 to 1.8 times the measured one, though two of LaLuO₃ had a third too little. So a rise in κ that comes from adding either may not be real.", "atoms_in_the_cell": {"Hf": 18, "N": 4, "O": 64, "Zr": 17}, "density_g_per_cm3": 7.625, "youngs_modulus_gpa": 158.071, "mean_coordination": 6.457, "mean_bond_length_angstrom": 2.124, "formation_energy_ev_per_atom": -3.566, "static_dielectric_constant": 23.147, "refractive_index": 2.2, "tauc_gap_ev": 4.451, "bulk_modulus_gpa": 141.797, "shear_modulus_gpa": 60.139, "electronic_dielectric_constant": 4.665, "hse06_gap_between_levels_at_gamma_ev": 4.546, "failures": [], "structure_from_the_learned_potential": {"cubic_cell_side_angstrom": 10.872, "positions_angstrom": {"Hf": [[8.976, 1.181, 7.577], [2.926, 7.16, 0.583], [1.877, 0.246, 5.348], [5.643, 4.657, 0.316], [6.791, 8.383, 4.02], [7.046, 1.687, 2.556], [9.19, 4.351, 7.764], [6.763, 9.123, 7.117], [8.692, 9.957, 10.683], [3.342, 3.046, 5.091], [9.648, 10.439, 4.831], [1.362, 1.647, 8.316], [3.976, 8.066, 8.707], [0.867, 5.094, 3.083], [9.512, 7.577, 2.367], [3.056, 2.146, 1.721], [1.302, 10.177, 0.59], [4.056, 5.88, 3.435]], "N": [[2.313, 6.444, 2.454], [0.184, 1.16, 4.413], [9.072, 8.631, 4.207], [10.296, 5.683, 1.707]], "O": [[7.316, 0.643, 0.795], [1.783, 2.185, 6.239], [5.5, 9.608, 2.59], [0.237, 8.76, 2.169], [8.027, 8.707, 8.614], [5.027, 1.249, 2.133], [8.75, 0.719, 3.228], [7.282, 4.354, 6.911], [1.167, 0.184, 9.634], [3.887, 3.887, 3.271], [7.152, 5.626, 1.479], [3.251, 0.383, 0.514], [1.364, 0.91, 1.835], [10.429, 9.093, 9.647], [8.344, 6.258, 7.734], [10.597, 2.722, 7.63], [6.323, 1.224, 4.384], [5.799, 9.642, 5.282], [2.27, 4.958, 7.575], [8.873, 7.794, 0.247], [7.427, 7.695, 5.887], [3.302, 2.359, 8.467], [6.48, 1.542, 7.366], [3.87, 3.578, 0.387], [8.796, 2.508, 5.985], [2.428, 7.907, 7.412], [8.272, 0.426, 9.28], [3.023, 9.757, 4.314], [7.343, 3.402, 3.65], [4.69, 6.261, 1.324], [1.241, 3.113, 9.821], [10.351, 5.092, 6.229], [6.751, 6.205, 9.979], [5.785, 3.868, 9.316], [4.953, 3.851, 5.867], [2.424, 10.757, 7.404], [9.967, 5.261, 9.455], [1.769, 5.591, 10.62], [5.507, 7.359, 7.553], [10.743, 0.18, 7.311], [0.655, 9.488, 5.159], [10.198, 3.618, 3.614], [5.71, 6.8, 3.824], [6.741, 9.358, 10.759], [8.435, 2.868, 8.889], [4.112, 1.125, 5.846], [4.095, 6.074, 9.452], [1.339, 3.491, 1.827], [8.3, 10.502, 6.362], [8.665, 6.077, 3.834], [10.113, 0.024, 0.901], [5.357, 0.932, 9.837], [7.612, 8.281, 2.181], [5.004, 9.768, 8.096], [0.359, 6.808, 4.393], [9.503, 3.083, 1.13], [1.668, 4.321, 4.883], [3.001, 1.489, 3.752], [2.613, 8.891, 1.663], [2.173, 8.568, 9.889], [6.766, 3.116, 0.938], [10.702, 7.611, 7.327], [4.578, 8.391, 10.749], [2.973, 6.79, 4.951]], "Zr": [[1.557, 6.3, 6.344], [2.93, 4.289, 9.391], [10.46, 1.656, 2.386], [4.705, 0.022, 4.0], [1.767, 8.28, 3.533], [6.251, 5.599, 8.135], [10.865, 2.984, 5.453], [7.015, 2.002, 10.026], [4.576, 0.886, 7.84], [8.534, 4.553, 2.436], [9.296, 6.947, 5.559], [0.99, 9.326, 8.183], [6.496, 7.539, 0.665], [5.156, 10.511, 0.645], [9.385, 7.332, 9.149], [0.086, 4.362, 0.158], [6.702, 2.82, 5.662]]}}, "structure_relaxed_by_dft": {"cubic_cell_side_angstrom": 10.837, "positions_angstrom": {"Hf": [[8.93, 1.171, 7.549], [2.906, 7.12, 0.573], [1.874, 0.244, 5.329], [5.63, 4.653, 0.296], [6.78, 8.387, 4.007], [7.034, 1.674, 2.529], [9.177, 4.348, 7.757], [6.731, 9.088, 7.098], [8.658, 9.92, 10.668], [3.331, 3.048, 5.1], [9.608, 10.425, 4.811], [1.354, 1.647, 8.286], [3.963, 8.034, 8.691], [0.872, 5.087, 3.076], [9.492, 7.562, 2.352], [3.054, 2.135, 1.719], [1.292, 10.131, 0.583], [4.069, 5.847, 3.43]], "N": [[2.324, 6.426, 2.459], [0.205, 1.16, 4.389], [9.031, 8.615, 4.208], [10.262, 5.663, 1.703]], "O": [[7.292, 0.616, 0.789], [1.779, 2.173, 6.228], [5.485, 9.577, 2.584], [0.244, 8.743, 2.139], [7.994, 8.685, 8.598], [5.006, 1.249, 2.129], [8.737, 0.722, 3.206], [7.303, 4.322, 6.852], [1.151, 0.179, 9.591], [3.872, 3.854, 3.253], [7.145, 5.615, 1.452], [3.235, 0.383, 0.486], [1.387, 0.887, 1.844], [10.393, 9.068, 9.629], [8.295, 6.235, 7.718], [10.548, 2.71, 7.601], [6.357, 1.182, 4.362], [5.766, 9.62, 5.288], [2.266, 4.934, 7.548], [8.839, 7.761, 0.247], [7.382, 7.659, 5.868], [3.293, 2.357, 8.441], [6.485, 1.515, 7.368], [3.855, 3.564, 0.386], [8.762, 2.441, 5.922], [2.415, 7.892, 7.395], [8.267, 0.424, 9.266], [3.034, 9.722, 4.314], [7.286, 3.397, 3.64], [4.669, 6.225, 1.321], [1.224, 3.088, 9.79], [10.317, 5.072, 6.209], [6.665, 6.2, 9.93], [5.741, 3.86, 9.254], [4.945, 3.905, 5.842], [2.452, 10.734, 7.387], [9.929, 5.258, 9.434], [1.739, 5.556, 10.61], [5.457, 7.32, 7.508], [10.719, 0.177, 7.26], [0.654, 9.46, 5.127], [10.153, 3.613, 3.607], [5.726, 6.792, 3.762], [6.709, 9.316, 10.7], [8.405, 2.864, 8.85], [4.154, 1.185, 5.835], [4.028, 6.072, 9.461], [1.315, 3.454, 1.829], [8.27, 10.437, 6.358], [8.637, 6.068, 3.82], [10.093, 0.036, 0.902], [5.33, 0.934, 9.813], [7.612, 8.308, 2.167], [5.0, 9.723, 8.102], [0.363, 6.786, 4.368], [9.437, 3.065, 1.123], [1.659, 4.308, 4.869], [2.992, 1.484, 3.762], [2.622, 8.866, 1.667], [2.148, 8.536, 9.87], [6.729, 3.099, 0.926], [10.656, 7.586, 7.297], [4.55, 8.375, 10.728], [2.992, 6.756, 4.947]], "Zr": [[1.556, 6.283, 6.32], [2.92, 4.265, 9.37], [10.457, 1.658, 2.368], [4.7, 0.039, 3.998], [1.782, 8.269, 3.521], [6.226, 5.559, 8.056], [10.822, 2.972, 5.433], [6.994, 1.989, 9.984], [4.552, 0.869, 7.836], [8.501, 4.543, 2.442], [9.258, 6.934, 5.554], [0.985, 9.3, 8.158], [6.463, 7.518, 0.688], [5.122, 10.459, 0.637], [9.35, 7.318, 9.123], [0.067, 4.338, 0.156], [6.675, 2.798, 5.634]]}}, "run_times": ["melt and quench on the learned potential PET-MAD-S 1.6 (with VASP's single points, to correct its pressure), 6 runs (98 to 103 atoms): 6,238 to 14,722 s each on 4 vCPUs (AMD EPYC).", "r²SCAN+rVV10 relaxation in VASP, 6 runs (98 to 103 atoms): 304 to 861 s each on 16 vCPUs (AMD EPYC, Intel Xeon).", "r²SCAN response to a field in VASP, 4 runs (98 to 103 atoms): 1,084 to 2,545 s each on 16 vCPUs (AMD EPYC, Intel Xeon).", "r²SCAN+rVV10 force constants in VASP, 4 runs (98 to 103 atoms): 503 to 766 s each on 16 vCPUs (AMD EPYC, Intel Xeon).", "r²SCAN+rVV10 elastic constants in VASP, 5 runs (98 to 103 atoms): 775 to 1,563 s each on 16 vCPUs (AMD EPYC).", "HSE06 levels in VASP, 4 runs (98 to 103 atoms): 174 to 415 s each on 16 vCPUs (AMD EPYC, Intel Xeon).", "r²SCAN optical spectrum in VASP, 4 runs (98 to 103 atoms): 712 to 1,142 s each on 16 vCPUs (AMD EPYC).", "r²SCAN+rVV10 elastic constants in VASP, with no result: 1,278 s on 16 vCPUs (AMD EPYC)."]}